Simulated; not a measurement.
{"formula": "Rb3TlO3", "space_group": "P2_1/c", "property": "Seebeck coefficient against doping and temperature", "of": {"carriers": "holes"}, "method": {"name": "Boltzmann equation at a constant relaxation time, on r²SCAN's bands with spin–orbit coupling", "program": "Our DFT code and BoltzTraP2 26.3.1", "known_error": "In our only tests with gaps over 1 eV in r²SCAN, on three oxides and TiCoSb, whose gaps reach 2.2 eV, it fell short of all 14 measured coefficients, typically by a third. Our checks add no k-points between the lines that a note describes, so a value can occasionally be off by several times what they show, above all where many bands cross near an edge, as in a supercell."}, "notes": ["Each mass is that of one parabolic band with as many holes and the same conductivity or Seebeck coefficient.", "The values without an axis are for grains of all orientations side by side. In so low a symmetry the axes are the conductivity's principal ones, which are found anew at each doping and temperature.", "While one sign of carrier conducts, the coefficient depends on how the relaxation time changes with energy, and not on its length. The second set of values has scattering in proportion to the density of states, which in doped crystals missed measurements by more, nearly always falling short, and sometimes had the wrong sign.", "Doping only moves the Fermi level in the static crystal's bands, which is crude at 10²¹ per cm³. Phonon drag and polarons are left out, and whether the crystal can be so doped or so heated isn't calculated.", "The remaining notes are on the crystal's structure and ground state.", "The gap in r²SCAN is typically 20 to 30% too narrow, by our tests."], "caution": "Some of these results are doubtful; see the notes after them.", "values": {"net_doping_per_cm3": [1e+18, 1e+19, 1e+20, 1e+21], "seebeck_coefficient_microvolt_per_K": {"300 K": [784, 585, 387, 187], "600 K": [850, 652, 454, 256], "900 K": [890, 694, 496, 298]}, "seebeck_coefficient_with_scattering_by_density_of_states_microvolt_per_K": {"300 K": [774, 575, 377, 179], "600 K": [846, 647, 449, 252], "900 K": [605, 692, 497, 300]}, "seebeck_coefficient_by_axis_microvolt_per_K": {"best conducting": {"300 K": [768, 570, 371, 168], "600 K": [830, 632, 433, 235], "900 K": [869, 673, 475, 277]}, "second": {"300 K": [806, 608, 409, 213], "600 K": [866, 667, 469, 271], "900 K": [894, 698, 500, 302]}, "third": {"300 K": [794, 595, 397, 195], "600 K": [872, 674, 475, 280], "900 K": [null, null, null, null]}}, "conductivity_over_relaxation_time_1e18_per_ohm_m_s": {"300 K": [0.0006, 0.006, 0.06, 0.53], "600 K": [0.00033, 0.0033, 0.033, 0.31], "900 K": [0.00024, 0.0024, 0.023, 0.23]}, "conductivity_over_relaxation_time_by_axis_1e18_per_ohm_m_s": {"best conducting": {"300 K": [0.00097, 0.0097, 0.096, 0.82], "600 K": [0.00045, 0.0045, 0.045, 0.41], "900 K": [0.0003, 0.003, 0.029, 0.28]}, "second": {"300 K": [0.00052, 0.0052, 0.051, 0.47], "600 K": [0.00033, 0.0033, 0.033, 0.32], "900 K": [0.00025, 0.0025, 0.025, 0.24]}, "third": {"300 K": [0.00032, 0.0032, 0.032, 0.29], "600 K": [0.0002, 0.002, 0.019, 0.19], "900 K": [null, null, null, null]}}, "fermi_level_below_the_valence_band_top_eV": {"300 K": [-0.2, -0.14, -0.08, -0.02], "600 K": [-0.44, -0.32, -0.2, -0.08], "900 K": [-0.7, -0.52, -0.34, -0.16]}, "conductivity_mass_in_electron_masses": {"300 K": [47, 47, 47, 53], "600 K": [86, 86, 86, 92], "900 K": [120, 120, 120, 120]}, "seebeck_mass_in_electron_masses": {"300 K": [9.5, 9.5, 9.4, 8.6], "600 K": [7.9, 7.9, 7.9, 7.7], "900 K": [7.3, 7.3, 7.3, 7.2]}, "highest_power_factor_over_relaxation_time_1e10_W_per_m_K2_s": {"300 K": 1.9, "600 K": 2.0, "900 K": 2.0}, "doping_at_that_power_factor_per_cm3": {"300 K": 9e+20, "600 K": 1e+21, "900 K": 1e+21}, "seebeck_coefficient_at_that_power_factor_microvolt_per_K": {"300 K": 197, "600 K": 256, "900 K": 298}, "gap_of_these_bands_eV": 1.95}, "structure": {"cell": {"a": 7.831, "b": 7.143, "c": 11.49, "beta": 93.61}, "sites": [["Rb", "4e", 0.0574, 0.1306, 0.1552], ["Rb", "4e", 0.3594, 0.1826, 0.9252], ["Rb", "4e", 0.3685, 0.7009, 0.8095], ["Tl", "4e", 0.1658, 0.5937, 0.0698], ["O", "4e", 0.1083, 0.0374, 0.3947], ["O", "4e", 0.2591, 0.6336, 0.5373], ["O", "4e", 0.3089, 0.0682, 0.6956]], "relaxed_in": "r²SCAN", "starting_structure": "a calculated one from the Materials Project"}, "ground_state": {"method": "r²SCAN", "program": "our DFT code", "energy_above_hull_meV_per_atom": 0, "magnetic_order": "none"}, "notes_on_the_results": {"notes": ["The holes are so heavy that they may hop rather than move in bands, which the calculation assumes.", "The bands have a gap of 1.95 eV, against a gap of 1.95 eV without spin–orbit coupling.", "Within 0.3 eV of their top, the valence bands have maxima at the zone-boundary point k = (0.5, 0, −0.5) (one valley, shared by 2 bands), at Γ (one valley, 0.07 eV lower), at the zone-boundary point k = (0.5, 0, −0.5) (one valley, 0.08 eV lower), at Γ (one valley, 0.10 eV lower) and further off at other points. Here k is in the reciprocal axes of the conventional cell. Valleys with a barrier of under 15 meV between them count as one. Where two bands cross, the interpolation can make the crossing look like a valley.", "The sums count the calculated bands' states within 1.2 eV of the band edges, with BoltzTraP2's limit on the Fermi function's argument (fd._FD_XMAX) set to 60. For the second set, our script finds the mean squared velocity at each energy in bins of 0.005 meV, on up to eight randomly shifted k-meshes.", "BoltzTraP2 interpolated the bands from 277 k-points that symmetry leaves distinct, and misses further points near the edges by about 1 meV. The crystal's lattice planes lie up to 11.5 Å apart, so each k-point near a band edge was put on a line of 12 across the zone, at right angles to those planes. As a check, the sums were repeated with lines of half as many, and with a Fourier series that is smoother from one line to the next, each time with other random shifts. That changes the given tables of Seebeck coefficients and conductivities by 5% or less, with a coefficient's size taken as at least 86 μV/K and at most 500. Any that it changes by over 5%, or doesn't give, is null, as is an axis's coefficient wherever its conductivity is. So is any mass or power factor that rests on one, or itself changes by over 10%, or whose best doping isn't settled.", "At 900 K and light doping, the undoped crystal's own electrons and holes shrink the second set's values. Those values then hang on the gap.", "The highest power factor is sought among the dopings of 10¹⁷ to 10²¹ per cm³ that give the coefficient the carriers' own sign, and leave the Fermi level within 0.5 eV of the gap. At 600 and 900 K it is still rising at one of those limits.", "The remaining notes are on the crystal's structure and ground state.", "An estimate puts this formula's other structure higher. It rests on a stored DFT result in ABINIT's r²SCAN, shifted by a fit to the scale of our DFT code's r²SCAN. Only the shift depends on a structure that a learned potential relaxed."]}, "run_times": {"this_property": ["Our DFT code, r²SCAN+SOC single point with band energies, 3 runs (28 atoms, 18 k-points): from 47 s (bands at 25 k-points) to 2.1 min (bands at 67 k-points) on 16 vCPUs (Intel Xeon), summing to 4.0 min.", "Our DFT code, r²SCAN+SOC single point with band energies, 2 runs (28 atoms, 18 k-points, bands at 99 k-points): 3.7 to 3.8 min each on 16 vCPUs (Intel Xeon).", "BoltzTraP2, band interpolation and Boltzmann transport, 3 runs (28 atoms, 28 bands): from 15 s to 19 s (both of those: 277 irreducible k-points) on 4 vCPUs (AMD EPYC), summing to 51 s.", "BoltzTraP2, band interpolation and search for valleys (28 atoms, 28 bands, 85 irreducible k-points): 2 s on 4 vCPUs (Intel Xeon).", "Together these used 3.1 vCPU-hours."]}}